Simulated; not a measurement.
{"material": "Pm-3m YB₆(111) on I4₁md NbP(101)", "family": "joints between two conductors", "design": {"substrate": "NbP", "film": "YB6", "fit": 1}, "method": "One abrupt interface between two stoichiometric slabs in vacuum, at 0 K, with the film strained to the substrate. Indices are on the axes of each space group's standard setting. Each crystal was relaxed beforehand in r²SCAN+rVV10 in VASP. The learned potential PET-MAD ranked its faces and endings, and with D3 chose the arrangement, and but for magnetic metals and some other magnets set the film's thinning and inner displacements and each slab's far face, which DFT holds as they are. r²SCAN+rVV10 in our DFT code (PAW, 480 eV, dipole correction) relaxed up to 6 Å on each side of the interface, and the same atoms of each slab alone, for up to three pairs of endings. The values are those of the pair with the highest work of separation less the cost of its two cuts, which is the potential's less what the bare slabs gain in DFT.", "check_against_measurements": {"summary": "The works were compared with published values for 30 pairs. The 6 pairs of solid elements, whose values rest on estimated surface energies, were 0.27 J/m² off (root mean square), but the 24 of a metal on a carbide, nitride or boride, mostly measured as liquid drops and then raised by 28% (the median by which the solid metals' calculated surface energies exceed their liquids' measured surface tensions), were 1.3 J/m² too high on average, and their differences hardly beat predicting none (1.15 against 1.26 J/m²). The work functions of 41 faces, nearly all of elements, were 0.31 eV off, and 0.11 eV too low on average. Works between other compounds, and the distance, are unchecked. About a fifth of the library was added after this comparison: most of its magnets, ordered alloys and semimetals, every crystal of over 24 atoms, and those with Pr, Nd or a noble gas.", "properties": {"work of separation": {"bar": "missed, with an error in a change of 1.18 J/m², against a bar of 0.45 and 1.44 for predicting no change", "least_change_taken_as_resolved": "1.45 J/m²"}, "contact potential": {"bar": "missed, with an error in a change of 0.41 eV, against a bar of 0.30 and 0.82 for predicting no change", "least_change_taken_as_resolved": "0.45 eV"}}}, "warnings": ["Nothing tests how far the two crystals would react in time, or whether this interface could be grown. Other faces, endings or oxygen contents can give very different values."], "substrate": {"formula": "NbP", "space_group": "I4_1md", "lattice_lengths_A": [3.334, 3.334, 11.399], "face": "(101)", "cells_in_the_ending": 1, "outer_planes_before_relaxing": "P, Nb at 0.5 Å, Nb at 1.3 Å, P at 2.4 Å", "on_the_relaxed_bare_face": "each element's outermost atom lies at a depth of 0.0 Å for P and 0.5 Å for Nb", "bare_work_function_eV": 4.49}, "film": {"formula": "YB6", "space_group": "Pm-3m", "lattice_lengths_A": [4.086, 4.086, 4.086], "face": "(111)", "cells_in_the_ending": 1, "outer_planes_before_relaxing": "B₃, Y at 0.5 Å, B₃ at 0.9 Å, B₃ at 2.4 Å", "on_the_relaxed_bare_face": "each element's outermost atom lies at a depth of 0.0 Å for B and 0.6 Å for Y", "note": "The lattice lengths are the unstrained crystal's, and the bare levels the strained film's.", "bare_work_function_eV": 4.06}, "fit": "4 cells of YB₆(111) on 6 of NbP(101), with [1-21] along [010], in 118.8 Å² and 236 atoms; the film is strained by +2.8% and −0.1% in the plane and −1.3% along its normal", "values": {"work_of_separation_J_per_m2": 1.96, "shortest_distance_across_A": 1.9, "contact_potential_eV": -0.44}, "standard_errors": {}, "definitions": {"work_of_separation_J_per_m2": "The energy to part the interface into two relaxed slabs, with the film still strained.", "shortest_distance_across_A": "The shortest distance between an atom of the substrate and one of the film.", "contact_potential_eV": "The film's work function less the substrate's, on the bare faces that join."}, "search": ["the learned potential PET-MAD, with D3's dispersion, relaxed 32 placings of 2 pairs of endings, and has a work of separation of 2.23 J/m² for this one", "NbP ends, before relaxing and in one cell of its face, in P, Nb at 0.5 Å, Nb at 1.3 Å, P at 2.4 Å", "YB₆ ends, before relaxing and in one cell of its face, in B₃, Y at 0.5 Å, B₃ at 0.9 Å, B₃ at 2.4 Å"], "other_endings": ["in the same DFT with NbP ending in P, P at 0.8 Å, Nb at 1.3 Å, Nb at 2.1 Å, which ranks 0.07 J/m² behind: contact potential −1.44 eV and work of separation 2.07 J/m², with a bare work function of 5.49 eV for NbP and B–P nearest across (its joined cell's furthest atom, of Y, moved 0.59 Å)"], "bonding": "shortest distance across 1.90 Å (B–P, the film's atom first); contacts within 1.17 times their covalent radii and 0.7 Å of both atoms' shortest: B–P 4.2 per nm² at 1.90–2.07 Å, B–Nb 16.0 per nm² at 2.29–2.89 Å, Y–P 0.8 per nm² at 2.93 Å, Y–Nb 1.7 per nm² at 3.00–3.32 Å", "structure": {"cell_A": [[-10.003, 0.0, 0.0], [0.0, -11.876, 0.0], [0.0, 0.0, 38.4]], "symbols": "P Nb Nb P P Nb Nb P P Nb Nb P P Nb Nb P P Nb Nb P P Nb Nb P P Nb Nb P P Nb Nb P P Nb Nb P P Nb Nb P P Nb Nb P P Nb Nb P P Nb Nb P P Nb Nb P P Nb Nb P P Nb Nb P P Nb Nb P P Nb Nb P P Nb Nb P P Nb Nb P P Nb Nb P P Nb Nb P P Nb Nb P P Nb Nb P B B B Y B B B B B B Y B B B B B B Y B B B B B B Y B B B B B B Y B B B B B B Y B B B B B B Y B B B B B B Y B B B B B B Y B B B B B B Y B B B B B B Y B B B B B B Y B B B B B B Y B B B B B B Y B B B B B B Y B B B B B B Y B B B B B B Y B B B B B B Y B B B B B B Y B B B B B B Y B B B", "substrate_atoms": 96, "positions_from_the_learned_potential_A": [[-6.68, -4.17, 7.51], [-8.33, -0.31, 8.71], [-8.34, -3.64, 9.36], [-6.67, -1.77, 9.86], [-6.67, -4.96, 10.74], [-8.33, -1.34, 11.77], [-8.33, -4.53, 12.59], [-6.67, -2.7, 13.11], [-6.67, -5.91, 13.91], [-8.32, -2.28, 14.95], [-8.32, -5.51, 15.79], [-6.69, -3.67, 16.26], [-8.23, -0.95, 17.08], [-8.3, -3.22, 18.22], [-6.63, -0.64, 19.1], [-6.56, -4.58, 19.38], [-3.35, -4.17, 7.51], [-5.0, -0.31, 8.71], [-5.0, -3.64, 9.36], [-3.33, -1.77, 9.86], [-3.34, -4.96, 10.74], [-5.0, -1.34, 11.77], [-5.0, -4.53, 12.59], [-3.33, -2.7, 13.11], [-3.33, -5.91, 13.91], [-5.01, -2.27, 14.95], [-5.02, -5.49, 15.77], [-3.33, -3.65, 16.24], [-5.09, -0.9, 17.08], [-5.04, -3.18, 18.02], [-3.36, -0.62, 18.86], [-3.3, -4.34, 19.21], [-5.01, -10.11, 7.51], [-6.67, -6.24, 8.71], [-6.67, -9.58, 9.36], [-5.0, -7.71, 9.86], [-5.0, -10.9, 10.74], [-6.67, -7.28, 11.77], [-6.67, -10.47, 12.59], [-5.0, -8.64, 13.11], [-5.0, -11.85, 13.91], [-6.68, -8.21, 15.02], [-6.68, -11.38, 15.79], [-5.03, -9.56, 16.4], [-6.68, -6.88, 17.23], [-6.77, -9.14, 18.41], [-4.82, -6.39, 18.97], [-4.94, -10.59, 19.32], [-0.01, -4.17, 7.51], [-1.66, -0.31, 8.71], [-1.67, -3.64, 9.36], [-10.0, -1.77, 9.86], [-0.0, -4.96, 10.74], [-1.67, -1.34, 11.77], [-1.67, -4.53, 12.59], [-10.0, -2.7, 13.11], [-10.0, -5.91, 13.91], [-1.65, -2.29, 14.94], [-1.65, -5.48, 15.77], [-9.94, -3.66, 16.25], [-1.65, -0.91, 17.02], [-1.56, -3.16, 18.03], [-9.92, -0.73, 18.81], [-0.04, -4.62, 19.37], [-1.68, -10.11, 7.51], [-3.33, -6.24, 8.71], [-3.33, -9.58, 9.36], [-1.67, -7.71, 9.86], [-1.67, -10.9, 10.74], [-3.33, -7.28, 11.77], [-3.33, -10.47, 12.59], [-1.67, -8.64, 13.11], [-1.67, -11.85, 13.91], [-3.35, -8.23, 14.98], [-3.35, -11.41, 15.78], [-1.68, -9.6, 16.27], [-3.34, -6.85, 17.05], [-3.3, -9.11, 18.17], [-1.79, -6.32, 18.85], [-1.67, -10.8, 19.29], [-8.35, -10.11, 7.51], [-10.0, -6.24, 8.71], [-0.0, -9.58, 9.36], [-8.33, -7.71, 9.86], [-8.34, -10.9, 10.74], [-10.0, -7.28, 11.77], [-10.0, -10.47, 12.59], [-8.34, -8.64, 13.11], [-8.34, -11.85, 13.91], [-10.0, -8.21, 14.99], [-9.98, -11.42, 15.77], [-8.34, -9.56, 16.38], [-9.98, -6.85, 17.14], [-0.09, -9.14, 18.15], [-8.41, -6.55, 19.08], [-8.54, -10.66, 19.34], [-0.92, -5.31, 30.89], [-4.53, -3.15, 30.89], [-0.92, -0.97, 30.89], [-3.66, -0.18, 30.33], [-1.58, -4.0, 30.21], [-3.08, -3.14, 30.2], [-1.58, -2.28, 30.21], [-2.56, -2.27, 28.74], [-1.07, -3.14, 28.76], [-2.56, -4.01, 28.74], [-0.28, -0.21, 28.23], [-3.2, -1.06, 27.83], [-4.72, -0.17, 27.83], [-3.19, -11.16, 27.84], [-4.2, -11.17, 26.42], [-2.69, -0.17, 26.43], [-4.2, -1.05, 26.42], [-2.01, -3.15, 25.99], [-4.82, -9.96, 25.52], [-1.34, -0.16, 25.54], [-4.84, -2.25, 25.51], [-0.8, -5.24, 24.15], [-4.31, -3.18, 24.14], [-0.85, -1.07, 24.16], [-3.68, -11.78, 23.59], [-1.37, -4.04, 23.19], [-2.93, -3.23, 23.26], [-1.44, -2.31, 23.25], [-2.51, -2.31, 21.88], [-0.97, -3.1, 21.71], [-2.44, -4.09, 21.83], [-0.57, -0.29, 21.65], [-3.18, -1.0, 21.17], [-4.61, -0.08, 20.83], [-2.93, -11.27, 20.96], [-0.92, -11.24, 30.89], [-4.53, -9.08, 30.89], [-0.92, -6.91, 30.89], [-3.66, -6.12, 30.33], [-1.58, -9.94, 30.21], [-3.08, -9.08, 30.2], [-1.58, -8.22, 30.21], [-2.56, -8.21, 28.74], [-1.07, -9.08, 28.76], [-2.56, -9.95, 28.74], [-0.28, -6.14, 28.23], [-3.2, -7.0, 27.83], [-4.72, -6.11, 27.83], [-3.19, -5.22, 27.84], [-4.2, -5.24, 26.42], [-2.69, -6.11, 26.43], [-4.2, -6.99, 26.42], [-2.01, -9.08, 25.99], [-4.86, -4.02, 25.55], [-1.34, -6.1, 25.55], [-4.83, -8.21, 25.53], [-0.81, -11.16, 24.14], [-4.3, -9.07, 24.1], [-0.86, -6.99, 24.16], [-3.68, -5.89, 23.66], [-1.37, -9.92, 23.2], [-2.92, -9.07, 23.18], [-1.45, -8.17, 23.19], [-2.39, -8.25, 21.69], [-0.83, -9.01, 21.73], [-2.37, -9.95, 21.78], [-0.41, -6.22, 21.68], [-3.15, -7.15, 20.66], [-4.49, -6.28, 21.21], [-3.08, -5.36, 20.86], [-5.92, -8.28, 30.89], [-9.53, -6.12, 30.89], [-5.92, -3.94, 30.89], [-8.66, -3.15, 30.33], [-6.58, -6.97, 30.21], [-8.08, -6.11, 30.2], [-6.59, -5.25, 30.21], [-7.56, -5.24, 28.74], [-6.07, -6.11, 28.76], [-7.56, -6.98, 28.74], [-5.29, -3.18, 28.23], [-8.2, -4.03, 27.83], [-9.72, -3.14, 27.83], [-8.2, -2.25, 27.84], [-9.2, -2.27, 26.42], [-7.69, -3.14, 26.43], [-9.2, -4.02, 26.42], [-7.01, -6.11, 25.99], [-9.83, -1.05, 25.55], [-6.35, -3.12, 25.51], [-9.83, -5.25, 25.56], [-5.86, -8.22, 24.13], [-9.34, -6.14, 24.16], [-5.85, -4.02, 24.13], [-8.5, -3.11, 23.23], [-6.55, -6.99, 23.28], [-8.04, -6.12, 23.19], [-6.53, -5.23, 23.27], [-7.5, -5.18, 21.79], [-5.91, -6.11, 21.94], [-7.44, -6.92, 21.73], [-5.1, -2.8, 21.32], [-7.71, -3.82, 20.74], [-9.99, -2.75, 20.31], [-8.25, -2.15, 20.5], [-5.92, -2.34, 30.89], [-9.53, -0.18, 30.89], [-5.92, -9.88, 30.89], [-8.66, -9.09, 30.33], [-6.58, -1.03, 30.21], [-8.08, -0.17, 30.2], [-6.59, -11.19, 30.21], [-7.56, -11.18, 28.74], [-6.07, -0.17, 28.76], [-7.56, -1.04, 28.74], [-5.29, -9.11, 28.23], [-8.2, -9.97, 27.83], [-9.72, -9.08, 27.83], [-8.2, -8.19, 27.84], [-9.2, -8.2, 26.42], [-7.69, -9.08, 26.43], [-9.2, -9.96, 26.42], [-7.01, -0.18, 25.99], [-9.85, -7.0, 25.55], [-6.34, -9.11, 25.52], [-9.82, -11.18, 25.54], [-5.83, -2.28, 24.07], [-9.33, -0.2, 24.13], [-5.82, -9.99, 24.1], [-8.58, -8.97, 23.32], [-6.51, -1.1, 23.11], [-8.02, -0.19, 23.13], [-6.48, -11.22, 23.21], [-7.47, -11.06, 21.82], [-6.0, -0.16, 21.74], [-7.55, -1.01, 21.62], [-5.21, -8.77, 21.48], [-7.86, -9.76, 20.85], [-9.51, -8.8, 20.56], [-7.86, -8.14, 20.69]], "relaxed_positions_A": [[-6.68, -4.17, 7.51], [-8.33, -0.31, 8.71], [-8.34, -3.64, 9.36], [-6.67, -1.77, 9.86], [-6.67, -4.96, 10.74], [-8.33, -1.34, 11.77], [-8.33, -4.53, 12.59], [-6.67, -2.7, 13.11], [-6.67, -5.91, 13.91], [-8.33, -2.27, 14.95], [-8.33, -5.52, 15.79], [-6.7, -3.67, 16.25], [-8.25, -0.92, 17.09], [-8.3, -3.19, 18.18], [-6.63, -0.62, 19.07], [-6.65, -4.57, 19.37], [-3.35, -4.17, 7.51], [-5.0, -0.31, 8.71], [-5.0, -3.64, 9.36], [-3.33, -1.77, 9.86], [-3.34, -4.96, 10.74], [-5.0, -1.34, 11.77], [-5.0, -4.53, 12.59], [-3.33, -2.7, 13.11], [-3.33, -5.91, 13.91], [-5.0, -2.27, 14.96], [-5.02, -5.49, 15.78], [-3.33, -3.65, 16.25], [-5.04, -0.9, 17.14], [-5.07, -3.2, 18.04], [-3.3, -0.53, 18.93], [-3.34, -4.31, 19.29], [-5.01, -10.11, 7.51], [-6.67, -6.24, 8.71], [-6.67, -9.58, 9.36], [-5.0, -7.71, 9.86], [-5.0, -10.9, 10.74], [-6.67, -7.28, 11.77], [-6.67, -10.47, 12.59], [-5.0, -8.64, 13.11], [-5.0, -11.85, 13.91], [-6.67, -8.2, 15.01], [-6.66, -11.38, 15.79], [-5.01, -9.56, 16.39], [-6.69, -6.87, 17.23], [-6.75, -9.16, 18.35], [-4.86, -6.35, 18.97], [-4.95, -10.55, 19.4], [-0.01, -4.17, 7.51], [-1.66, -0.31, 8.71], [-1.67, -3.64, 9.36], [-10.0, -1.77, 9.86], [-0.0, -4.96, 10.74], [-1.67, -1.34, 11.77], [-1.67, -4.53, 12.59], [-10.0, -2.7, 13.11], [-10.0, -5.91, 13.91], [-1.66, -2.28, 14.96], [-1.65, -5.48, 15.77], [-9.95, -3.66, 16.27], [-1.65, -0.91, 17.05], [-1.59, -3.19, 18.05], [-9.93, -0.69, 18.83], [0.02, -4.6, 19.37], [-1.68, -10.11, 7.51], [-3.33, -6.24, 8.71], [-3.33, -9.58, 9.36], [-1.67, -7.71, 9.86], [-1.67, -10.9, 10.74], [-3.33, -7.28, 11.77], [-3.33, -10.47, 12.59], [-1.67, -8.64, 13.11], [-1.67, -11.85, 13.91], [-3.34, -8.21, 14.99], [-3.35, -11.4, 15.78], [-1.68, -9.59, 16.31], [-3.34, -6.84, 17.1], [-3.31, -9.13, 18.18], [-1.8, -6.3, 18.93], [-1.59, -10.74, 19.3], [-8.35, -10.11, 7.51], [-10.0, -6.24, 8.71], [0.0, -9.58, 9.36], [-8.33, -7.71, 9.86], [-8.34, -10.9, 10.74], [-10.0, -7.28, 11.77], [-10.0, -10.47, 12.59], [-8.34, -8.64, 13.11], [-8.34, -11.85, 13.91], [-10.0, -8.21, 14.99], [-9.98, -11.4, 15.77], [-8.32, -9.57, 16.35], [-10.02, -6.86, 17.17], [-0.03, -9.16, 18.17], [-8.41, -6.59, 19.09], [-8.45, -10.7, 19.35], [-0.95, -5.23, 31.03], [-4.56, -3.07, 31.03], [-0.95, -0.9, 31.04], [-3.69, -0.11, 30.47], [-1.61, -3.93, 30.35], [-3.11, -3.07, 30.34], [-1.62, -2.21, 30.36], [-2.59, -2.2, 28.89], [-1.1, -3.07, 28.9], [-2.59, -3.94, 28.89], [-0.32, -0.13, 28.38], [-3.23, -0.99, 27.98], [-4.75, -0.1, 27.97], [-3.22, -11.09, 27.98], [-4.23, -11.1, 26.56], [-2.72, -0.1, 26.58], [-4.23, -0.98, 26.56], [-2.04, -3.07, 26.13], [-4.85, -9.89, 25.64], [-1.38, -0.08, 25.64], [-4.87, -2.18, 25.63], [-0.82, -5.16, 24.28], [-4.34, -3.1, 24.24], [-0.87, -0.98, 24.24], [-3.73, -11.89, 23.66], [-1.41, -3.96, 23.35], [-2.96, -3.16, 23.34], [-1.46, -2.23, 23.33], [-2.52, -2.27, 21.93], [-0.95, -3.07, 21.83], [-2.42, -4.05, 21.93], [-0.64, -0.24, 21.71], [-3.2, -0.96, 21.21], [-4.65, -0.08, 20.89], [-3.01, -11.2, 21.06], [-0.95, -11.17, 31.03], [-4.56, -9.01, 31.03], [-0.95, -6.84, 31.04], [-3.69, -6.05, 30.47], [-1.61, -9.87, 30.35], [-3.11, -9.01, 30.34], [-1.62, -8.15, 30.36], [-2.59, -8.14, 28.89], [-1.1, -9.01, 28.9], [-2.59, -9.88, 28.89], [-0.32, -6.07, 28.38], [-3.23, -6.93, 27.98], [-4.75, -6.04, 27.97], [-3.22, -5.15, 27.98], [-4.23, -5.16, 26.56], [-2.72, -6.04, 26.58], [-4.23, -6.92, 26.56], [-2.04, -9.01, 26.13], [-4.88, -3.94, 25.66], [-1.37, -6.04, 25.67], [-4.86, -8.14, 25.64], [-0.83, -11.07, 24.22], [-4.3, -9.01, 24.21], [-0.86, -6.91, 24.25], [-3.74, -5.98, 23.71], [-1.37, -9.84, 23.24], [-2.92, -8.98, 23.27], [-1.46, -8.07, 23.26], [-2.44, -8.15, 21.75], [-0.84, -8.88, 21.77], [-2.4, -9.86, 21.83], [-0.4, -6.06, 21.78], [-3.19, -7.05, 20.72], [-4.52, -6.17, 21.23], [-3.05, -5.3, 20.94], [-5.95, -8.2, 31.03], [-9.56, -6.04, 31.03], [-5.95, -3.87, 31.04], [-8.69, -3.08, 30.47], [-6.61, -6.9, 30.35], [-8.11, -6.04, 30.34], [-6.62, -5.18, 30.36], [-7.59, -5.17, 28.89], [-6.1, -6.04, 28.9], [-7.59, -6.91, 28.89], [-5.32, -3.1, 28.38], [-8.23, -3.96, 27.98], [-9.75, -3.07, 27.97], [-8.23, -2.18, 27.98], [-9.23, -2.19, 26.56], [-7.72, -3.07, 26.58], [-9.23, -3.95, 26.56], [-7.04, -6.04, 26.13], [-9.86, -0.97, 25.66], [-6.38, -3.04, 25.64], [-9.85, -5.18, 25.69], [-5.87, -8.14, 24.22], [-9.35, -6.05, 24.27], [-5.88, -3.95, 24.24], [-8.52, -3.05, 23.3], [-6.54, -6.9, 23.35], [-8.04, -6.04, 23.29], [-6.53, -5.14, 23.34], [-7.51, -5.1, 21.87], [-5.93, -6.01, 22.0], [-7.44, -6.85, 21.8], [-5.18, -2.87, 21.34], [-7.87, -3.79, 20.82], [-9.73, -2.98, 20.6], [-8.16, -2.09, 20.61], [-5.95, -2.27, 31.03], [-9.56, -0.11, 31.03], [-5.95, -9.81, 31.04], [-8.69, -9.02, 30.47], [-6.61, -0.96, 30.35], [-8.11, -0.1, 30.34], [-6.62, -11.12, 30.36], [-7.59, -11.11, 28.89], [-6.1, -0.1, 28.9], [-7.59, -0.97, 28.89], [-5.32, -9.04, 28.38], [-8.23, -9.9, 27.98], [-9.75, -9.01, 27.97], [-8.23, -8.12, 27.98], [-9.23, -8.13, 26.56], [-7.72, -9.01, 26.58], [-9.23, -9.89, 26.56], [-7.04, -0.1, 26.13], [-9.87, -6.93, 25.68], [-6.37, -9.03, 25.63], [-9.86, -11.1, 25.65], [-5.86, -2.21, 24.16], [-9.35, -0.12, 24.23], [-5.84, -9.91, 24.2], [-8.58, -8.9, 23.38], [-6.53, -1.02, 23.2], [-8.05, -0.11, 23.22], [-6.49, -11.14, 23.28], [-7.51, -10.99, 21.91], [-6.04, -0.09, 21.79], [-7.58, -0.93, 21.72], [-5.21, -8.73, 21.57], [-7.97, -9.72, 20.9], [-9.53, -8.63, 20.61], [-7.85, -8.08, 20.73]], "largest_force_eV_per_A": 0.072}, "run_times": ["structure search with the learned potential PET-MAD and D3 (236 atoms): 663 s on 16 vCPUs (AMD EPYC).", "r²SCAN+rVV10 relaxation of a slab in our DFT code, 5 runs (96 to 236 atoms): 83 to 870 s each on 16 vCPUs (AMD EPYC, Intel Xeon).", "r²SCAN+rVV10 single point of a slab in our DFT code, 2 runs (236 atoms): 283 to 463 s each on 60 vCPUs (Intel Xeon).", "r²SCAN+rVV10 single point of a slab in our DFT code, 3 runs (96 to 140 atoms): 40 to 93 s each on 16 vCPUs (AMD EPYC)."]}